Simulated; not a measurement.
{"formula": "Cu3FeCmTi3O12", "space_group": "R-3", "property": "electric field gradients and quadrupole couplings", "method": {"name": "r²SCAN+U (U = 3 eV on Cu, 2.5 eV on Fe and 1.4 eV on Ti)", "program": "dft", "known_error": "In our tests on 74 crystals, none a known magnet or with a U, 83 quadrupole couplings lay typically 10% from the measured ones, but small ones can be far off, and in four salts with nearly degenerate d orbitals Fe's Mössbauer splittings were mostly 1.6 to 3 times too large."}, "notes": ["The gradients are for atoms at rest. Vzz is the tensor's principal value of largest size. A coupling is the size of eQVzz/h, for the isotope's tabulated quadrupole moment Q (Stone, IAEA, INDC(NDS)-0833, 2021). A site's number counts its element's sites in the structure's order.", "Spin–orbit coupling is left out, which can move the gradients at and beside Cm. In our tests it moved some heavy elements' by next to nothing, and Bi's in Bi₂Se₃ by over half.", "The gradients are those of the magnetic state, whose order, uneven filling of the orbitals or slight distortion can give a site a gradient or an asymmetry that the structure's symmetry forbids. Where it makes a site's atoms differ, the largest is given. An NQR line leaves out the hyperfine field of that order, which would split it.", "The remaining notes are on the crystal's structure and ground state.", "Nearly all the compounds of Cm from which the hull is built are copies of like elements' compounds, so a missing competing phase is likelier than usual.", "In our tests on ten oxides and oxychlorides of divalent Cu, the gap in r²SCAN with a U missed measured ones by 0.4 eV on average, and was from 1.0 too narrow to 0.4 too wide.", "With spin–orbit coupling a gap in r²SCAN+U is usually too narrow, so it needn't be nearer the real one than the gap without.", "r²SCAN+U can choose the wrong magnetic order, or give one to a crystal that really has none.", "Where Cu is beyond divalent, the gap and the moments can be false: r²SCAN with a U gave both to LaCuO₃, whose films are paramagnetic metals (Wang et al., arXiv:2504.07369, 2025)."], "caution": "The crystal's structure or ground state is in some doubt; see the notes after the results.", "structure": {"cell": {"a": 10.531, "c": 6.433}, "sites": [["Cu", "9d", 0.5, 0, 0.5], ["Fe", "3a", 0, 0, 0], ["Cm", "3b", 0, 0, 0.5], ["Ti", "9e", 0.5, 0, 0], ["O", "18f", 0.0179, 0.1626, 0.1856], ["O", "18f", 0.0413, 0.2592, 0.5832]], "relaxed_in": "r²SCAN+U (U = 3 eV on Cu, 2.5 eV on Fe and 1.4 eV on Ti)", "starting_structure": "a guess, made by putting other elements into another crystal's structure, with its cell estimated from like compounds, by learned potentials and a fit to DFT's volumes"}, "values": {"sites": {"Cu": {"Vzz_1e21_V_per_m2": -11.1, "asymmetry": 0.22, "Vzz_axis": "at 88° to its shortest bond (to O)", "isotope": "63Cu", "quadrupole_coupling_size_MHz": 58.9, "highest_NQR_line_MHz": 29.7}, "Fe": {"Vzz_1e21_V_per_m2": -0.88, "asymmetry": 0.0}, "Cm": {"Vzz_1e21_V_per_m2": null}, "Ti": {"Vzz_1e21_V_per_m2": -2.75, "asymmetry": 0.35, "isotope": "49Ti", "quadrupole_coupling_size_MHz": 16.4, "highest_NQR_line_MHz": 3.48}, "O1": {"Vzz_1e21_V_per_m2": -3.45, "asymmetry": 0.74, "isotope": "17O", "quadrupole_coupling_size_MHz": 2.14, "highest_NQR_line_MHz": 0.59}, "O2": {"Vzz_1e21_V_per_m2": -2.97, "asymmetry": 0.74, "isotope": "17O", "quadrupole_coupling_size_MHz": 1.84, "highest_NQR_line_MHz": 0.508}}}, "ground_state": {"method": "r²SCAN+U", "program": "dft", "energy_above_hull_meV_per_atom": 9, "magnetic_order": "ferrimagnetic"}, "notes_on_the_results": {"notes": ["In 10²¹ V/m², Vzz comes out as −1.35 (asymmetry 0.00) at Cm. That isn't given as a value, since the f shell may be partly filled, and this calculation can't be relied on for which of its orbitals are filled.", "By Löwdin's projections, Cu's d orbitals hold 9.28 electrons, and dxy + dx²−y² − (dxz + dyz)/2 − dz² is −0.63, with z along the axis of Vzz. These counts move charge from anions to cations, so they compare only between sites with like neighbours, and to about 0.03 electron. A positive imbalance makes Vzz more positive, but uneven p orbitals, which aren't counted, often outweigh it.", "The remaining notes are on the crystal's structure and ground state.", "One compound that might be among its lowest competing phases, FeCm₅Ti₄O₁₇ (structure by analogy, space group P2_1/c, with 108 atoms in its primitive cell), went uncalculated, so the energy above the hull may be too low.", "The electrons with a U may settle in several states, and this is the lowest that a search found in this cell."]}, "run_times": {"this_property": ["r²SCAN+U single point with electric field gradients (20 atoms, 6×6×6 k-mesh, spin-polarised): 42 s on 16 vCPUs (Intel Xeon).", "r²SCAN+U single point (20 atoms, 6×6×6 k-mesh, spin-polarised): 38 s on 16 vCPUs (Intel Xeon).", "Together these used 21 vCPU-minutes."]}}